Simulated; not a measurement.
{"formula": "Ca2Ir3O8", "space_group": "R-3m", "property": "magnetic ordering temperature, exchange couplings and magnons", "method": {"name": "r²SCAN linear response, with a classical Monte Carlo", "program": "The DFT code and UppASD 6.0.2", "known_error": "Our tests had too few crystals with such spins to give its error, but a weak ferromagnet's temperature can be over ten times too high."}, "notes": ["These values belong to the calculated collinear order, which may well not be the real one, and another order would have others.", "The spins are turned slightly, with all the electrons free to relax, and the energy is mapped on E = −Σ J e·e over pairs of unit vectors, so a positive J favours parallel spins.", "The response is on a k-mesh of 512 points, with 142 empty bands and a smearing of 0.1 eV.", "The Curie–Weiss temperature is much rougher than an ordering temperature, and can have the wrong sign where couplings compete.", "An element's sites are numbered as they come in the structure.", "The values leave out spin–orbit coupling.", "The remaining notes are on the crystal's structure and ground state.", "Without a U, r²SCAN can turn an insulating oxide or halide with moments into a metal.", "r²SCAN can give a metal moments that are too large, or that the real one lacks, and can choose the wrong order."], "caution": "Some of these results are doubtful; see the notes after them.", "values": {"curie_temperature_K": null}, "structure": {"cell": {"a": 6.268, "c": 14.942}, "sites": [["Ca", "6c", 0, 0, 0.354], ["Ir", "9d", 0.5, 0, 0.5], ["O", "6c", 0, 0, 0.1054], ["O", "18h", 0.1488, 0.8512, 0.235]], "relaxed_in": "r²SCAN", "starting_structure": "a calculated one, made by putting other elements into a structure from the Materials Project or the Crystallography Open Database and relaxing it with the learned potential PET-OMat"}, "ground_state": {"method": "r²SCAN", "program": "dft", "energy_above_hull_meV_per_atom": 56, "magnetic_order": "ferromagnetic"}, "notes_on_the_results": {"notes": ["None of the figures below is given as a value, since its spins lie on molecules or small clusters, whose atoms turn together, and the model takes each atom for a spin of its own.", "An oxide or a halide without a gap is often a false metal, whose couplings can be far from the real crystal's.", "In this calculation it is a metal. Its spins are Ir 0.21 and O1 0.16 μB, with what they induce around them.", "The chief couplings in meV, each with the first atom's number of such neighbours: Ir–O1 +5.36 (2 at 2.03 Å), +1.39 (4 at 4.87 Å); Ir–Ir −2.90 (4 at 3.13 Å), +0.83 (4 at 5.43 Å), −1.57 (2 at 6.27 Å), +0.56 (4 at 6.27 Å); O1–O1 +0.56 (1 at 3.15 Å), +1.86 (3 at 4.06 Å).", "All of one atom's couplings add up to: Ir +8.53, O1 +33.2 meV. The model fades them out between 7 and 14 Å, and each sum is of the faded ones, though the chief couplings are given whole.", "Cooled in UppASD, the model ends in a spiral or canted state, 0.07 meV per spin below this order. That gain is 0.7% of the cooled state's energy. In that state the Ir–O1 pairs at 2.03 Å that are parallel in this order have a mean cosine of +0.90, and the Ir–Ir pairs at 3.13 Å that are parallel in this order have a mean cosine of +0.72.", "In a classical Monte Carlo (UppASD) the cooled state orders at 51 K, against 84 K in mean field. That state isn't the collinear order that was calculated. In one direction its order has next to no stiffness, since its layers or chains are hardly coupled or since couplings cancel, and a lone layer or chain of such spins never quite orders. So the Monte Carlo's figure is only an estimate: the temperature at which the order spreads across the finite sample that was simulated, or across one of its layers. Whether and where the real crystal orders would depend on its anisotropy and on quantum fluctuations, which are left out. The Curie–Weiss temperature is +56 K.", "The remaining notes are on the crystal's structure and ground state.", "Spin–orbit coupling takes the ground state's density of states at the Fermi level from 0.23 to 0.43 per eV per atom."]}, "run_times": {"this_property": ["r²SCAN single point (13 atoms, 108 k-points, spin-polarised, light settings): 7 s on 4 vCPUs (AMD EPYC).", "r²SCAN single point with exchange couplings (13 atoms, 8×8×8 k-mesh, spin-polarised): 19 min on 16 vCPUs (AMD EPYC).", "UppASD, classical Heisenberg Monte Carlo temperature scan with the model's ground state (5 spins and 860 couplings per cell, supercells of some thousands of spins): 87 s on 16 vCPUs (AMD EPYC).", "Together these used 5.4 vCPU-hours."]}}